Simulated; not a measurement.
{"formula": "Al5Sb3Se3", "space_group": "Pmm2", "property": "Raman spectrum", "method": {"name": "harmonic modes at Γ, from force constants by displacements in r²SCAN+rVV10, and Born charges and Raman tensors by perturbation theory in r²SCAN, with Placzek's formula for a powder's areas at 532 nm and 300 K, off resonance", "program": "The DFT code, with our own scripts for the modes, their symmetries and their areas", "known_error": "In our tests on 40 insulators, half of 110 measured Raman lines were met within 1.4%, and nine in ten within 7%; the line of largest area was the one that is measured strongest in 8 of 10 crystals (whose spectra we took from memory), and no efficiency was set against a measured one."}, "notes": ["Strongest means of largest area. Widths aren't calculated, and a narrow line may stand taller.", "Only a few kinds of bond are examined in naming a mode's motion, so it may also stretch others.", "Polar modes are given at their transverse frequencies, with only the Raman area that is scattered within about 15 cm⁻¹ of those. Their longitudinal and oblique waves scatter at other frequencies, and are left out of the lines, the total and the shares.", "Stability away from Γ wasn't calculated.", "The values leave out spin–orbit coupling.", "The remaining notes are on the crystal's structure and ground state.", "Without spin–orbit coupling, a narrow gap in r²SCAN+rVV10 of a compound of Sb, Te, Hg or Tl can be too wide as well as too narrow."], "caution": "Some of these results are doubtful; see the notes after them.", "values": {"lines_allowed_by_symmetry": 30, "strongest_line_cm-1": 93, "strongest_line_percent_of_area": 55, "strongest_line_efficiency_1e-9_per_cm_per_sr": 2500, "total_efficiency_1e-9_per_cm_per_sr": 4500, "lines": [{"frequency_cm-1": 44, "symmetry": "A2", "area_percent_of_strongest": null, "kinetic_energy_and_motion": "Sb 50%, Se 30%, Al 20%"}, {"frequency_cm-1": 49, "symmetry": "B1", "area_percent_of_strongest": null, "kinetic_energy_and_motion": "Se 75%, Sb 20%"}, {"frequency_cm-1": 55, "symmetry": "B2", "area_percent_of_strongest": 6, "kinetic_energy_and_motion": "Se 49%, Sb 34%, Al 17%"}, {"frequency_cm-1": 63, "symmetry": "B1", "area_percent_of_strongest": "<1", "kinetic_energy_and_motion": "Sb 71%, Al 16%"}, {"frequency_cm-1": 79, "symmetry": "B1", "area_percent_of_strongest": "<1", "kinetic_energy_and_motion": "Se 50%, Sb 25%, Al 25%"}, {"frequency_cm-1": 81, "symmetry": "A1", "area_percent_of_strongest": 8, "kinetic_energy_and_motion": "Se 41%, Sb 41%, Al 17%"}, {"frequency_cm-1": 81, "symmetry": "B2", "area_percent_of_strongest": 1, "kinetic_energy_and_motion": "Sb 59%, Se 21%, Al 20%"}, {"frequency_cm-1": 83, "symmetry": "A2", "area_percent_of_strongest": 3, "kinetic_energy_and_motion": "Se 43%, Sb 33%, Al 24%"}, {"frequency_cm-1": 93, "symmetry": "A1", "area_percent_of_strongest": 100, "kinetic_energy_and_motion": "Se 72%, Sb 18%"}, {"frequency_cm-1": 111, "symmetry": "B2", "area_percent_of_strongest": 4, "kinetic_energy_and_motion": "Sb 44%, Se 44%"}, {"frequency_cm-1": 121, "symmetry": "A1", "area_percent_of_strongest": "<1", "kinetic_energy_and_motion": "Sb 54%, Se 35%"}, {"frequency_cm-1": 124, "symmetry": "B2", "area_percent_of_strongest": "<1", "kinetic_energy_and_motion": "Se 48%, Sb 40%"}, {"frequency_cm-1": 141, "symmetry": "A1", "area_percent_of_strongest": 2, "kinetic_energy_and_motion": "Sb 66%, Se 29%"}, {"frequency_cm-1": 173, "symmetry": "A1", "area_percent_of_strongest": 2, "kinetic_energy_and_motion": "Se 56%, Sb 40%"}, {"frequency_cm-1": 177, "symmetry": "B2", "area_percent_of_strongest": "<1", "kinetic_energy_and_motion": "Se 63%, Sb 32%"}, {"frequency_cm-1": 240, "symmetry": "B1", "area_percent_of_strongest": 1, "kinetic_energy_and_motion": "Al 71%, Se 29%; stretches Al–Se"}, {"frequency_cm-1": 244, "symmetry": "A2", "area_percent_of_strongest": "<1", "kinetic_energy_and_motion": "Al 73%, Se 27%; stretches Al–Se"}, {"frequency_cm-1": 306, "symmetry": "B2", "area_percent_of_strongest": "<1", "kinetic_energy_and_motion": "Al 83%"}, {"frequency_cm-1": 313, "symmetry": "B1", "area_percent_of_strongest": 2, "kinetic_energy_and_motion": "Al 83%, Sb 17%"}, {"frequency_cm-1": 315, "symmetry": "B2", "area_percent_of_strongest": "<1", "kinetic_energy_and_motion": "Al 82%, Sb 16%"}, {"frequency_cm-1": 315, "symmetry": "A1", "area_percent_of_strongest": 4, "kinetic_energy_and_motion": "Al 81%"}, {"frequency_cm-1": 323, "symmetry": "A1", "area_percent_of_strongest": 5, "kinetic_energy_and_motion": "Al 82%, Sb 15%"}, {"frequency_cm-1": 326, "symmetry": "A2", "area_percent_of_strongest": "<1", "kinetic_energy_and_motion": "Al 84%, Sb 16%"}, {"frequency_cm-1": 330, "symmetry": "B1", "area_percent_of_strongest": 5, "kinetic_energy_and_motion": "Al 83%, Sb 17%"}, {"frequency_cm-1": 335, "symmetry": "A1", "area_percent_of_strongest": 7, "kinetic_energy_and_motion": "Al 93%"}, {"frequency_cm-1": 336, "symmetry": "B2", "area_percent_of_strongest": 3, "kinetic_energy_and_motion": "Al 86%"}, {"frequency_cm-1": 339, "symmetry": "B2", "area_percent_of_strongest": 1, "kinetic_energy_and_motion": "Al 86%; stretches Al–Se"}, {"frequency_cm-1": 361, "symmetry": "A1", "area_percent_of_strongest": 14, "kinetic_energy_and_motion": "Al 91%; stretches Al–Se"}, {"frequency_cm-1": 399, "symmetry": "B2", "area_percent_of_strongest": "<1", "kinetic_energy_and_motion": "Al 78%, Se 21%; stretches Al–Se"}, {"frequency_cm-1": 414, "symmetry": "A1", "area_percent_of_strongest": 11, "kinetic_energy_and_motion": "Al 87%; stretches Al–Se"}], "optical_modes_by_where_symmetry_allows_them": {"Raman": "4A2", "Raman and infrared": "10A1 + 6B1 + 10B2"}, "mean_electronic_permittivity": 7.4}, "structure": {"cell": {"a": 4.148, "b": 12.417, "c": 5.975}, "sites": [["Al", "1a", 0, 0, 0], ["Al", "2g", 0, 0.3501, 0.0463], ["Al", "2h", 0.5, 0.1816, 0.5038], ["Sb", "1c", 0.5, 0, 0.2687], ["Sb", "2g", 0, 0.1823, 0.7712], ["Se", "1b", 0, 0.5, 0.8143], ["Se", "2h", 0.5, 0.3457, 0.284]], "relaxed_in": "r²SCAN+rVV10", "starting_structure": "a calculated one from the Alexandria database"}, "ground_state": {"method": "r²SCAN+rVV10", "program": "dft", "energy_above_hull_meV_per_atom": 48, "magnetic_order": "none"}, "notes_on_the_results": {"notes": ["Its lines under 50 cm⁻¹ aren't counted among the strongest, in the shares or in the efficiencies. They lie close to the laser's own line, and their areas go nearly as the inverse square of an unsure frequency. As calculated, and in percent of the strongest line above 50 cm⁻¹, those areas are under 1 at 44 and 3 at 49 cm⁻¹.", "In the vibration at 93 cm⁻¹, with the largest move of an atom taken as 0.1 Å, the first-order changes of length include 0.00 to +0.02 Å for Al–Se (2.32 to 2.51 Å long, and changing most at 2.42) and +0.01 to +0.03 Å for Al–Sb (2.62 to 2.66 Å long, and changing most at 2.66).", "For the three strongest lines above 50 cm⁻¹, the sites with at least 15% of the kinetic energy are: Se2 (63%) and Sb2 (18%) in the A1 line at 93 cm⁻¹; Al3 (62%) and Al2 (27%) in the A1 line at 361 cm⁻¹; Al2 (84%) in the A1 line at 414 cm⁻¹. An element's sites are numbered in the structure's order.", "With a least direct gap of only 1.07 eV in r²SCAN+rVV10, the Raman strengths are rough, and in our test a gap of 1.2 eV gave ZnO the wrong strongest line. They grow fast as a gap narrows, so any error in the gap shows in them, and a laser of 2.33 eV that is near the real gap, or above it, gives other strengths, by resonance."]}, "run_times": {"this_property": ["r²SCAN+rVV10 finite-difference Γ-point phonons with their ground state (11 atoms, 72 k-points): 83 s on 16 vCPUs (Intel Xeon).", "r²SCAN DFPT permittivity and Born charges with their ground state (11 atoms, 72 k-points, 200-point k-mesh for the density and further k-points of its own for the field's response): 38 s on 16 vCPUs (AMD EPYC).", "r²SCAN DFPT Raman tensors and χ⁽²⁾ with their ground state (11 atoms, 48 k-points, 364-point k-mesh for the density and further k-points of its own for the field's response): 8.2 min on 16 vCPUs (Intel Xeon).", "Together these used 2.7 vCPU-hours."]}}